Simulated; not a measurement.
{"formula": "CaAgSb", "space_group": "Pnma", "property": "point defect", "of": {"defect": "Sr on Ag's site"}, "method": {"name": "HSE06 supercell at one k-point, with the atoms held where r²SCAN left them after a search in PBEsol, and corrected for its size", "program": "VASP 6.6.1, with our DFT code for the band gap and the permittivities, and pydefect 0.10.1 for the correction", "known_error": "Twenty donors' levels were 0.13 eV from measured ones on average, but the eight deeper than 0.1 eV were 0.3 off and the worst 1.2."}, "notes": ["Charges from +1 to −1 were calculated, in a supercell of 48 atoms whose images lie 11.5 Å apart. There, at one mean-value k-point, away from Γ, VASP relaxed eight defect structures with PBEsol, and then, with r²SCAN, the best at each charge that the defect held. A relaxation stops, often at its first step in the second functional, once it is predicted to gain under 4 meV more in the first or 8 meV in the second, and that gain is counted. One that runs out of steps may have up to 50 meV left. The size correction (after Kumagai and Oba) uses a static permittivity of 19 to 21 by axis.", "A DX centre isn't ruled out, since the search has missed that deep state of charge −1 in other such donors. Only the nearest neighbours are listed, so longer bonds may be left out.", "A shallow level's depth isn't the hybrid's own, since the model takes its mass and permittivity from the study in r²SCAN.", "The remaining notes are on the crystal's structure and ground state.", "A real form can lie above another if it is made at high pressure or temperature. DFT can also misrank two forms, as r²SCAN puts rutile above anatase, and hcp Co above bcc."], "caution": "Some of these results are doubtful; see the notes after them.", "values": {"host_band_gap_eV": 0.42, "stable_charges": [1, 0], "further_charges_may_be_stable": true, "transition_levels": [{"charges": "+1/0", "above_valence_band_eV": 0.4, "below_conduction_band_eV": 0.02, "kind": "shallow donor"}]}, "structure": {"cell": {"a": 7.713, "b": 4.586, "c": 8.47}, "sites": [["Ca", "4c", 0.0223, 0.25, 0.1932], ["Ag", "4c", 0.1382, 0.25, 0.5634], ["Sb", "4c", 0.2566, 0.25, 0.8847]], "relaxed_in": "r²SCAN", "starting_structure": "a measured one from the Crystallography Open Database"}, "ground_state": {"method": "r²SCAN", "program": "our DFT code", "energy_above_hull_meV_per_atom": 7, "magnetic_order": "none"}, "notes_on_the_results": {"notes": ["VASP then ran HSE06 on two of the defect's structures and on the perfect cell, with the atoms held. Those are the states that were stable in r²SCAN or might become so, and the hybrid hasn't tested any other charge. The valence-band top is the perfect cell's highest level, moved by r²SCAN's step from its k-point to the true top, and the gap of 0.4 eV is HSE06's by our DFT code. These values leave out spin–orbit coupling, which narrows the ground state's gap by 0.07 eV.", "As the Fermi level rises through the gap, the defect's charge goes from +1 to 0. (+1/0) is shallow: no deeper state of its electron was found, and a hydrogen-like model with a calculated band mass of 0.55 free-electron masses binds it by roughly 0.018 eV. No negative state was found to be stable in the gap.", "Counting from the valence-band top, the study from r²SCAN's energies, in the same gap, has (+1/0) shallow, about 0.018 eV from the conduction-band bottom by a hydrogen-like model.", "At a charge of +1, it has 4 Sb at 3.01 to 3.09 Å, 2 Ag at 3.40 Å and 3 Ca at 3.48 Å, where Ag had 4 Sb at 2.87 to 2.98 Å, 3 Ca at 3.26 to 3.32 Å and 2 Ag at 3.31 Å.", "In HSE06 some of the charge is in a band at a charge of 0, so that state is left out.", "These further numbers aren't settled. A state at a charge of 0 isn't counted, since some of the charge is in a band. If it is counted, then by HSE06's own states, at +1 and 0, (+1/0) lies 0.14 eV inside the conduction band. The energy of so spread an electron depends on the cell. At its one k-point, the perfect crystal's lowest empty level lies 0.39 eV above the conduction-band bottom, and the electron gains up to 0.11 eV by exchange with itself.", "The remaining notes are on the crystal's structure and ground state.", "The crystal lies 7 meV per atom above another structure of this formula, one built by analogy with a form of CaAgAs, in space group P-62m.", "In r²SCAN, a gap as narrow as this crystal's is often half the real one, or less."]}, "run_times": {"this_property": ["Our DFT code, r²SCAN single point (12 atoms, 45 k-points): 9 s on 4 vCPUs (AMD EPYC).", "Our DFT code, HSE06 single point with band energies, 4 runs (12 atoms, 54 k-points): from 2.4 min (bands at 4 k-points) to 4.7 min (bands at 13 k-points) on 16 vCPUs (AMD EPYC), summing to 13 min.", "Our DFT code, r²SCAN single point with band energies (12 atoms, 72 k-points, bands at 4 k-points): 13 s on 4 vCPUs (AMD EPYC).", "Our DFT code, r²SCAN DFPT Γ-point phonons, permittivity and Born charges with their ground state (12 atoms, 144 k-points, further k-points of its own for the field's response): 4.0 min on 16 vCPUs (AMD EPYC).", "pydefect, finite-size charge corrections, 8 runs: 3 s each on 4 vCPUs, summing to 24 s.", "Its runs, timed or not, include those on the perfect crystal, and the semilocal search for the defect's structures."]}}